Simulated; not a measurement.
{"formula": "Ag2InSnS4", "space_group": "Pmn2_1", "property": "surface energy and work function", "of": {"face": "(1 1 0)", "termination": "Sn, with S at 0.10 Å beneath it as cut"}, "method": {"name": "r²SCAN+rVV10 on a slab", "program": "dft", "known_error": "In our r²SCAN tests, work functions were 0.2 eV too low on average and up to 0.7 (37 faces of 16 crystals), and five elements' mean surface energies within 21% of measurement; compounds' are untested."}, "notes": ["The surface stress is rough: in our test on one face of a metal, it went from 0.8 to 1.9 N/m with the mesh and the thickness.", "The cut breaks 5.5 Ag–S (2.54 to 2.58 Å) and 2.7 Sn–S (2.56 Å) bonds per nm², for the two new faces together.", "The slab is bare and stoichiometric. A learned potential (PET-OMat) chose its cut and starting positions, from which r²SCAN+rVV10 relaxed it, with its middle held. A reconstruction may have been missed, and no other thickness was tried.", "The values leave out spin–orbit coupling."], "caution": "Some of these results are doubtful; see the notes after them.", "values": {"surface_energy_J_per_m2": 0.31, "work_function_eV": null, "tensile_surface_stress_averaged_over_directions_N_per_m": 0.8, "outer_atoms_move_out_from_slab_middle_A": {"Sn": 0.21}}, "structure": {"cell": {"a": 8.763, "b": 6.887, "c": 6.528}, "sites": [["Ag", "4b", 0.2525, 0.1882, 0], ["In", "2a", 0, 0.662, 0.0014], ["Sn", "2a", 0, 0.3043, 0.5149], ["S", "2a", 0, 0.3224, 0.1294], ["S", "2a", 0, 0.6552, 0.6175], ["S", "4b", 0.236, 0.8284, 0.1103]], "relaxed_in": "r²SCAN+rVV10", "starting_structure": "a calculated one from the Alexandria database", "slab": {"atoms": 32, "thickness_A": 10.8, "surface_cell": {"a": 6.53, "b": 11.15, "gamma": 90.0}}}, "ground_state": {"method": "r²SCAN+rVV10", "program": "dft", "energy_above_hull_meV_per_atom": 124, "magnetic_order": "none"}, "notes_on_the_results": {"notes": ["The crystal has next to no gap, but the slab has one of 0.63 eV, and its Fermi level is taken at the middle of that. So its levels are unreliable, and aren't given as values.", "Relaxed in a learned potential, the crystal itself gains a little by distorting, which may have lowered this surface energy by up to 0.02 J/m².", "The atoms of so soft a crystal can stay where the learned potential left them, with forces under the limit, so the outer atoms' moves are unsure.", "Another cut of this face gives 0.35 J/m²."]}, "run_times": {"this_property": ["The learned potential PET-OMat, first guess at the structure, which DFT may not use (16 atoms): 12 s on 4 vCPUs (AMD EPYC).", "The learned potential PET-OMat, screening and relaxations of candidate slabs, 4 runs (at most 112 atoms): from 49 s (1 face) to 5.9 min (13 faces) on 16 vCPUs (Intel Xeon), summing to 8.6 min.", "r²SCAN+rVV10 relaxation in a fixed cell, 4 runs (32 atoms, cell with vacuum): from 38 s (30 k-points, 4 steps) to 86 s (36 k-points, 7 steps) on 16 vCPUs (AMD EPYC), summing to 4.2 min.", "r²SCAN+rVV10 single point, 7 runs: from 29 s (16 atoms, 630 k-points) to 1.8 min (32 atoms, 72 k-points, cell with vacuum) on 16 vCPUs, summing to 6.5 min.", "r²SCAN+rVV10 single point with band energies, 2 runs (32 atoms, 45 k-points, bands at 14 k-points, cell with vacuum): 68 s to 1.8 min each on 16 vCPUs.", "Together these used 5.9 vCPU-hours.", "These runs were for 4 cuts of its faces together."]}}